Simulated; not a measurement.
{"formula": "Na2SbBr5", "space_group": "C2", "property": "electric field gradients and quadrupole couplings", "method": {"name": "r²SCAN+rVV10", "program": "dft", "known_error": "In our tests on 74 crystals, 83 quadrupole couplings of various elements lay typically 10% from the measured ones, and within 25% four times in five, though small ones can be far off."}, "notes": ["The gradients are for atoms at rest. Vzz is the tensor's principal value of largest size. A coupling is the size of eQVzz/h, for the isotope's tabulated quadrupole moment Q (Stone, IAEA, INDC(NDS)-0833, 2021). A site's number counts its element's sites in the structure's order.", "Spin–orbit coupling is left out, which can move the gradients at and beside Sb. In our tests it moved some heavy elements' by next to nothing, and Bi's in Bi₂Se₃ by over half.", "The remaining notes are on the crystal's structure and ground state.", "The gap of a halide in r²SCAN+rVV10 is typically 25 to 35% too narrow, by our tests."], "caution": "Some of these results are doubtful; see the notes after them.", "values": {"sites": {"Na": {"Vzz_1e21_V_per_m2": -0.087, "asymmetry": 0.91, "isotope": "23Na", "quadrupole_coupling_size_MHz": 0.22, "highest_NQR_line_MHz": 0.124}, "Sb": {"Vzz_1e21_V_per_m2": -2.11, "asymmetry": 0.08, "isotope": "121Sb", "quadrupole_coupling_size_MHz": 27.7, "highest_NQR_line_MHz": 8.29}, "Br1": {"Vzz_1e21_V_per_m2": 44.3, "asymmetry": 0.32, "Vzz_axis": "along b (towards a neighbouring Sb)", "isotope": "79Br", "quadrupole_coupling_size_MHz": 331, "highest_NQR_line_MHz": 168}, "Br2": {"Vzz_1e21_V_per_m2": 27.6, "asymmetry": 0.17, "Vzz_axis": "along its bonds to Na and Sb", "isotope": "79Br", "quadrupole_coupling_size_MHz": 206, "highest_NQR_line_MHz": 103}, "Br3": {"Vzz_1e21_V_per_m2": 21.2, "asymmetry": 0.41, "Vzz_axis": "towards a neighbouring Sb", "isotope": "79Br", "quadrupole_coupling_size_MHz": 158, "highest_NQR_line_MHz": 81.2}}}, "structure": {"cell": {"a": 13.133, "b": 5.863, "c": 9.066, "beta": 134.36}, "sites": [["Na", "4c", 0.1904, 0, 0.7846], ["Sb", "2a", 0, 0.0008, 0], ["Br", "2a", 0, 0.4519, 0], ["Br", "4c", 0.0921, 0.9968, 0.3819], ["Br", "4c", 0.2161, 0.5007, 0.8101]], "relaxed_in": "r²SCAN+rVV10", "starting_structure": "a calculated one from the Alexandria database"}, "ground_state": {"method": "r²SCAN+rVV10", "program": "dft", "energy_above_hull_meV_per_atom": 50, "magnetic_order": "none"}, "notes_on_the_results": {"notes": ["By Löwdin's projections, Br1's p orbital along the axis of Vzz holds 1.51 electrons, and the two across it 1.94 each on average; Br2's p orbital along the axis of Vzz holds 1.66 electrons, and the two across it 1.94 each on average; Br3's p orbital along the axis of Vzz holds 1.68 electrons, and the two across it 1.92 each on average. These counts move charge from anions to cations, so they compare only between sites with like neighbours, and to about 0.03 electron. In our tests such counts followed large changes of a gradient, but not always those of about 10%.", "Where the asymmetry is near 1, Vzz's sign and axis say little."]}, "run_times": {"this_property": ["r²SCAN+rVV10 single point with electric field gradients (8 atoms, 160 k-points): 45 s on 4 vCPUs (Intel Xeon).", "r²SCAN+rVV10 single point (8 atoms, 160 k-points): 58 s on 4 vCPUs (Intel Xeon).", "Together these used 6.9 vCPU-minutes."]}}